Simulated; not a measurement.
{"property": "core-level binding energies and their shifts (XPS)", "surface": "amorphous Al₂O₃ with 7.2 F per nm²", "species": "NF3 (nitrogen trifluoride), adsorbed whole. 1 of its F is bonded to 1 Al of the surface.", "structure_from": "r²SCAN+rVV10 in our DFT code relaxed it, after a search with a learned potential. It's the lowest structure found in which the adsorbate stays whole, but the search also met a lower product of a reaction. In that functional it lies at -0.57 eV from the clean slab and the free adsorbate.", "series": ["Core levels after adsorption of fluorinating gases on amorphous Al₂O₃ with 7.2 F per nm², changing the gas", "Core levels after adsorption of the compounds MF3 on amorphous Al₂O₃ with 7.2 F per nm², changing the central atom M"], "slab": "The slab was cut from a glass that the learned potential PET-MAD-S 1.6 quenched from the melt, and that r²SCAN+rVV10 relaxed to zero stress. Its lower part is held, and carries three split water molecules. That potential placed the water, and annealed the slab, and r²SCAN+rVV10 then chose among several forms. The top's F atoms took the places of the hydroxyls from four split water molecules. Here its cell has 36 Al, 53 O, 11 F, 6 H and N in all, on 1.11 nm², which makes 0.90 of the added species per nm². This is one patch of 1.1 nm² of one glass, whose sites differ from each other and from other patches'. The clean face is metastable, as a rearranged form of a slab of 103 atoms lies about 1.2 eV lower in r²SCAN+rVV10.", "definition": "A binding energy is the energy that takes one electron out of that atom's core shell, with the other electrons relaxed and the nuclei held, as in the main line of an X-ray photoelectron spectrum (XPS). It counts from the clean face's vacuum level, with the substrate's own lines held where they are on the clean face, as spectra are aligned in practice. A measured spectrum counts from the sample's Fermi level, and so lies several eV lower, so it's the distances between the lines here, the substrate's included, that compare with one. A shift is this line less the other, so that a positive one is a higher binding energy. Its initial-state part is the change in the depth of the shell's Kohn–Sham level without a hole, and its final-state part is the rest, which is negative where the hole is better screened. Satellites, multiplets and vibrations are left out.", "method": "Plane-wave PAW DFT in VASP 6.6.1, in r²SCAN, HSE06 and PBEsol, all on that one structure, with a cutoff of 450 eV, real-space projectors, Gaussian smearing of 0.05 eV, the Γ point, and the Coulomb kernel cut off across the vacuum. The PAW files are Al_GW, O, F, H and N_GW. Each energy is the difference of two self-consistent total energies, with and without the hole (ΔSCF). The hole is spherical and has no spin, and the rest of the core is frozen. The runs have no spin. The electron leaves the slab. Our own classical correction turns the thin slab, with a hole in every cell, into a thick solid with one hole. It treats the hole as a charge in a layered dielectric (after Komsa and Pasquarello, Phys. Rev. Lett. 110, 095505, 2013), whose permittivity is the slab's own answer to a field in r²SCAN. With a hole the bands' fillings are held, with few or no empty bands, so VASP's warnings of too few bands and of their order are expected. The energy is minimised until a step gains under 3 meV, or for at most 16 steps (twice, if those still gain over 30), in PBEsol from the ground state's orbitals, and then in each other functional from the last one's. That aims at the state which grows out of the ground state, though where the hole pulls an empty level down, electrons can drift into it. Charges are Bader's, from critic2, and count the hole's own. They're only a rough guide to a shift, since a hole makes its atom's basin swell, and the border between two atoms of one element moves easily. So a species' gain of Bader electrons overstates what the hole draws from the slab, most of all where its atom is bonded to the surface. A bond here is a distance within about 0.4 Å of the sum of two covalent radii.", "scale": "The calculation gives only differences, so each functional is made to match one measured line of each element, which no shift depends on: F 1s at 694.31 eV in HF gas (as given by Beach, 1985); N 1s at 405.52 eV in NH3 gas (as given by Jana and Herbert, 2023); Al 2p3/2 at 72.7 eV from the Fermi level in aluminium (as given by Preobrajenski et al., 2021), with HSE06 made to match r²SCAN on AlCl3 gas instead; O 1s at 539.9 eV in H2O gas (as given by Ozaki et al., 2016). ", "known_errors": "Our lab check was on OH, water and small molecules on oxides, half of them on TiO₂. r²SCAN missed 14 measured shifts between two lines of one element in one sample by 0.30 eV on average, or 11% of their mean size (HSE06 by 0.31 eV and PBEsol by 0.29 eV), and by 1.1 at most, and had the right sign in 14 of the 14 of 0.2 eV or more. It missed 4 distances between lines of unlike elements by 0.34 eV on average, or 0.16% (HSE06 by 0.26 eV and PBEsol by 0.53 eV), and by 0.5 at most. That met our own marks. It had no case like this one, with such a species on this sort of substrate, so these values' errors may be larger. The scale of Al is set in a metallic crystal, and carries over to other materials less well. On such scales r²SCAN's binding energies of gases were off from measurements by -0.1 to +0.1 eV for Sn, -1.2 to -0.3 eV for Ti, -1.1 to -0.3 eV for Cr, +0.3 to +0.4 eV for Fe and +0.2 to +0.9 eV for Co (at most 0.3%), and no other element was tested. A distance between such a line and another element's has that error too, and shifts between like compounds should be surer. On the molecules by which we chose the PAW files, r²SCAN's shifts differed on average from those of all-electron PySCF, whose whole core relaxes, by 0.03 eV for F (3%; 8 molecules; 0.01 eV in the final-state part alone), 0.04 eV for N (1%; 8 molecules; 0.02 eV in the final-state part alone), 0.15 eV for Al (6%; 6 molecules; 0.09 eV in the final-state part alone) and 0.03 eV for O (2%; 8 molecules; 0.05 eV in the final-state part alone). In tests on a few insulators and semiconductors, a line moved by 0.03 eV on average and 0.16 at most with the holes twice as far apart, at the same coverage (21 holes, in PBEsol); by 0.03 eV on average and 0.10 at most with a thicker slab (9 holes, in PBEsol); by 0.01 eV on average and 0.08 at most with a finer k-mesh (15 holes, in PBEsol); by 0.03 eV on average and 0.13 at most with a cutoff of 600 eV and exact projectors (9 holes, in r²SCAN). Between our thin slabs of one compound, the distance of the substrate's own lines from each other varies by up to about 0.4 eV (0.7 in SrTiO₃). No shift of a surface species from a free molecule was checked against measurements, and such a one also has the error of the face's vacuum level. The lines are for this coverage, and include the field of the species in the other cells. In three PBEsol tests outside metals, a quarter of the coverage moved a line by 0.14 to 0.37 eV, or 14 to 27% of the species' change to the vacuum level. A line also depends on its structure: bonds 0.02 Å shorter moved one molecule's Hf 4f by 0.22 eV.", "doubts_on_the_structure": ["It counts as whole, but has 1 F–N bond stretched by over 18%, and so has gone part of the way to a reaction."], "substrate": {"about": "Its own lines are of a hole on one atom near the clean slab's middle, which is only 5 Å under its outermost atoms, moved by their initial-state shifts to the mean of that element's atoms there.", "binding_energy_eV": {"Al 2p3/2": {"r²SCAN": 81.18, "HSE06": 81.2, "PBEsol": 80.92}, "O 1s": {"r²SCAN": 537.72, "HSE06": 537.72, "PBEsol": 537.74}}, "standard_deviation_of_those_atoms'_levels_in_r²SCAN_eV": {"Al": 0.41, "O": 0.36}, "electronic_permittivity_in_the_slab's_middle_in_r²SCAN": 2.7, "change_of_the_vacuum_level_from_the_clean_face's_in_r²SCAN_eV": -0.66}, "lines": [{"line": "F 1s", "atom": "F1", "which_is": "F in NF3, bonded to Al of the surface", "atoms_like_it_with_itself": 1, "bond_lengths_ang": {"surface Al": [1.93]}, "height_over_the_clean_face's_outermost_heavy_atom_ang": 0.0, "rerun": "So r²SCAN and HSE06 were run again from r²SCAN's own ground state, which stops sooner, with less of that transfer, and those are the values here. Where a transfer is real, the first value may be the better one. PBEsol's correction for the images takes the new dipole too. At first r²SCAN gave 692.19 eV.", "doubt": "Its energy was slow to settle, probably as electrons drifted into a level that the hole pulls down. So every functional's value may include some or all of that transfer, and a measured line may be split, or lie higher. ", "binding_energy_eV": {"r²SCAN": 692.79, "HSE06": 692.84, "PBEsol": 692.63}, "shifts": [{"from": "free NF3's F bonded to N", "eV": {"r²SCAN": -2.0, "HSE06": -2.01, "PBEsol": -2.14}, "initial-state_part_in_r²SCAN_eV": 0.48, "final-state_part_in_r²SCAN_eV": -2.48}], "in_r²SCAN": {"bader_charge_without_and_with_the_hole_e": [-0.51, 0.04], "species'_gain_of_bader_electrons_with_the_hole": 0.38, "correction_for_the_hole's_images_already_included_eV": 2.9}}, {"line": "N 1s", "atom": "N2", "which_is": "N in NF3 (which has no bond to the surface), bonded to 2 F", "atoms_like_it_with_itself": 1, "bond_lengths_ang": {"F": [1.31, 1.32]}, "height_over_the_clean_face's_outermost_heavy_atom_ang": 0.3, "binding_energy_eV": {"r²SCAN": null, "HSE06": null, "PBEsol": null}}, {"line": "F 1s", "atom": "F3", "which_is": "F in NF3 (which has no bond to the surface), bonded to N", "atoms_like_it_with_itself": 2, "bond_lengths_ang": {"N": [1.32]}, "height_over_the_clean_face's_outermost_heavy_atom_ang": 0.8, "binding_energy_eV": {"r²SCAN": null, "HSE06": null, "PBEsol": null}}, {"line": "Al 2p3/2", "atom": "Al4", "which_is": "surface Al bonded to 4 O and F, and to F of the species", "atoms_like_it_with_itself": 1, "bond_lengths_ang": {"O": [1.83, 1.88, 1.92, 2.05], "F": [1.83], "species F": [1.93]}, "height_over_the_clean_face's_outermost_heavy_atom_ang": -1.8, "binding_energy_eV": {"r²SCAN": 82.07, "HSE06": 82.08, "PBEsol": 81.73}, "shifts": [{"from": "the substrate's own line", "eV": {"r²SCAN": 0.89, "HSE06": 0.89, "PBEsol": 0.81}, "initial-state_part_in_r²SCAN_eV": 0.68, "final-state_part_in_r²SCAN_eV": 0.21}], "in_r²SCAN": {"bader_charge_without_and_with_the_hole_e": [2.53, 3.0], "correction_for_the_hole's_images_already_included_eV": 2.7}}], "agreement_of_the_functionals": {"shifts_whose_sign_they_agree_on": 2, "shifts_whose_sign_they_disagree_on": 0, "their_mean_span": "0.11 eV, or 7% of the shifts' mean size"}, "clean_face's_top_atoms'_binding_energies_in_r²SCAN_eV": ["F bonded to 2 Al, 0.0 Å deep: 692.31", "F bonded to 2 Al, 1.3 Å deep: 693.33", "Al bonded to 2 F and 2 O, 1.0 Å deep: 81.18", "Al bonded to 2 F and 2 O, 2.4 Å deep: 81.94", "F bonded to Al, 0.5 Å deep: 690.53", "F bonded to Al, 1.5 Å deep: 691.86", "Al bonded to 2 F and 3 O, 1.5 Å deep: 81.08", "Al bonded to F and 4 O, 2.0 Å deep: 82.10", "Al bonded to 4 O and 2 F, 2.7 Å deep: 81.97", "Al bonded to 4 O, 2.9 Å deep: 80.53", "Al bonded to 4 O, 2.7 Å deep: 81.53"], "structure": {"about": "In Å, with z along the outward normal. The atoms with lines are numbered, and the rest of the species and the slab's nearest atoms follow.", "cell_ang": [[10.363, 0.0, 0.0], [-0.074, 10.699, 0.0], [0.0, 0.0, 23.0]], "atoms": ["F1 0.00 0.00 0.00", "N2 0.12 1.66 0.27", "F3 -1.10 1.88 0.75", "Al4 0.55 -0.29 -1.83", "F 0.88 1.65 1.35", "F 1.93 0.78 -1.31", "O -0.94 -1.29 -2.15", "O 1.60 -1.85 -1.75", "O -0.63 1.12 -2.37", "O 1.50 -0.04 -3.63", "F 1.03 3.97 -0.33", "Al -1.97 0.01 -2.79", "Al 2.43 -1.67 -3.44", "Al 2.86 1.00 -2.82", "Al -0.49 -2.78 -2.96", "Al -0.06 2.55 -3.22", "O 0.93 -2.71 -4.04", "O 3.80 -0.52 -2.70", "O 1.72 2.57 -3.21", "Al 2.29 -3.32 -1.01"]}, "run_times": ["the ground state of a slab in VASP, in PBEsol and then r²SCAN and then HSE06, with its answer to a field (107 atoms): 1,103 s on 16 vCPUs (AMD EPYC).", "a core hole of a slab in VASP, in PBEsol and then r²SCAN and then HSE06, 4 runs (107 atoms): 592 to 743 s each on 16 vCPUs (AMD EPYC, Intel Xeon).", "a core hole of a slab in VASP, in r²SCAN and then HSE06, 2 runs (107 atoms): 652 to 760 s each on 16 vCPUs (AMD EPYC)."]}